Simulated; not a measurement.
{"material": "amorphous Al₄₈Zr₃₁La₂₁ oxynitride with 13% N", "nominal_atomic_percent": {"Al": 18.79, "La": 8.22, "N": 7.91, "O": 52.94, "Zr": 12.14}, "how_its_cells_were_made": "The learned potential PET-MAD-S 1.6 cooled 6 melts of about 101 atoms (starting temperature 3800 to 4300 K) at 84 to 94 K/ps, with its pressure corrected to DFT's, to 45% of their starting temperature, and then to 300 K in a few ps. VASP, in r²SCAN+rVV10 without spin, then relaxed each glass's atoms and volume at 0 K. Springs kept the hot anions from pairing. So fast a quench leaves more disorder than a real glass has, and the composition may really crystallise or unmix.", "cell": "Number 1 of 6. One cell's values scatter about the glass's.", "atoms_in_the_cell": {"Al": 18, "La": 8, "N": 8, "O": 51, "Zr": 12}, "structure": {"method": "A learned potential's quench, last relaxed in r²SCAN+rVV10 by our DFT code.", "cubic_cell_side_angstrom": 10.786, "positions_angstrom": {"Al": [[5.41, 10.5, 10.6], [7.9, 1.83, 9.94], [4.28, 4.45, 0.03], [0.04, 0.2, 6.96], [9.76, 2.75, 7.84], [10.68, 5.51, 7.9], [4.1, 7.57, 1.22], [2.98, 5.11, 7.63], [8.47, 10.06, 0.89], [4.94, 2.14, 4.95], [6.49, 7.96, 0.52], [6.72, 0.16, 3.53], [2.72, 0.32, 4.89], [0.06, 8.45, 7.96], [7.77, 0.98, 6.47], [6.92, 9.05, 5.25], [1.89, 3.0, 9.2], [4.21, 8.71, 3.84]], "La": [[2.7, 9.48, 9.24], [2.57, 1.62, 1.58], [4.28, 5.07, 3.29], [5.0, 1.83, 8.07], [9.54, 7.16, 10.78], [2.01, 3.21, 5.48], [8.35, 4.06, 5.31], [10.13, 0.65, 4.02]], "N": [[9.6, 5.81, 3.79], [9.51, 1.49, 6.52], [7.83, 7.62, 4.77], [3.51, 6.05, 0.5], [1.15, 7.52, 4.17], [1.48, 4.96, 8.72], [0.45, 10.25, 8.59], [7.16, 5.29, 7.1]], "O": [[0.73, 7.46, 9.52], [1.9, 8.39, 7.36], [10.26, 9.46, 6.22], [3.21, 9.42, 5.04], [1.97, 4.35, 3.4], [0.85, 7.22, 1.41], [8.95, 0.55, 10.37], [6.98, 7.06, 9.83], [9.06, 8.49, 8.61], [1.27, 0.86, 5.82], [4.34, 7.12, 4.64], [7.27, 0.1, 7.87], [3.35, 1.74, 3.89], [3.24, 8.47, 2.41], [2.34, 1.31, 9.79], [6.52, 2.19, 6.08], [6.24, 8.44, 6.76], [10.04, 9.25, 3.43], [5.76, 9.52, 3.9], [7.96, 8.25, 1.54], [6.03, 1.76, 3.54], [7.67, 10.67, 5.02], [3.1, 3.28, 7.77], [0.25, 4.84, 1.07], [1.79, 10.21, 0.64], [4.39, 3.81, 5.16], [7.69, 0.32, 2.11], [7.93, 2.84, 0.63], [9.2, 2.82, 3.45], [6.24, 1.38, 10.26], [2.68, 3.68, 10.68], [5.7, 7.03, 1.91], [5.51, 4.19, 9.6], [8.14, 2.96, 8.63], [1.54, 0.02, 3.33], [4.06, 1.04, 6.08], [10.18, 9.61, 0.83], [4.86, 3.56, 1.49], [2.18, 5.45, 6.07], [0.1, 1.96, 1.31], [4.83, 0.55, 1.29], [4.77, 10.44, 8.97], [9.36, 5.44, 9.15], [10.52, 6.96, 6.89], [4.82, 8.73, 0.14], [4.28, 6.26, 7.33], [8.35, 5.39, 1.36], [0.16, 2.4, 9.06], [6.55, 5.31, 4.18], [10.25, 4.13, 6.85], [7.03, 9.63, 10.55]], "Zr": [[2.45, 7.46, 5.75], [9.57, 3.54, 1.63], [1.61, 5.77, 10.6], [7.32, 5.07, 9.02], [6.19, 2.08, 1.47], [0.68, 5.87, 3.02], [7.23, 9.0, 8.51], [9.93, 7.82, 5.0], [7.7, 6.54, 2.96], [0.25, 0.49, 10.33], [5.9, 6.41, 6.09], [1.01, 9.09, 2.27]]}}, "density": {"method": "The volume that VASP's r²SCAN+rVV10 gave after the learned potential's quench.", "known_error": "It was 4% from the measured density (root mean square) in 45 oxide glasses and dense films.", "g_per_cm3": 4.79}, "thermal_conductivity": {"method": "Calculated by the harmonic theory of Allen and Feldman, in r²SCAN+rVV10 without spin, by our plane-wave PAW DFT code. That relaxed the cell's atoms again at its volume, to 0.003 eV/Å, and found its force constants by perturbation theory, at 500 eV and Γ. They were interpolated to 4×4×4 wavevectors, with the long-ranged forces of the Born charges. A mode's diffusivity sums its couplings to the others by the heat flux, and we gave that sum's delta function a Gaussian's standard deviation of 1.3 meV, which is four spacings of the lower half of the modes. The modes have Bose–Einstein statistics, and the structure is frozen at every temperature. Anharmonicity, the long free paths of sound waves, any electrons' heat and a film's interfaces are left out.", "known_error": "It usually reads low, and it failed its check on films. For about 55 bulk oxide glasses at room temperature, it gave a median 0.8 of the measured value, and 0.65 to 1.1 for eight in ten. About a quarter of those were measured as diffusivities, which we multiplied by our own heat capacities. For 19 oxide and nitride films the median was 0.8 too, but that range was 0.5 to 1.6, and it predicted the changes between one laboratory's films no better than assuming none. In–Zn and In–Ga–Zn oxides read 0.45 to 0.75, and no oxide of Hf or Zr could be checked. Other temperatures are nearly unchecked, and the cold values can be much lower still, as Si₃N₄'s was at 100 K.", "at_300_k_w_per_m_k": 0.887, "along_x_y_and_z_at_300_k_w_per_m_k": [0.88, 0.921, 0.858], "by_temperature_w_per_m_k": {"100 K": 0.396, "150 K": 0.579, "200 K": 0.715, "250 K": 0.815, "300 K": 0.887, "400 K": 0.978, "500 K": 1.03, "600 K": 1.06}}, "dielectric_response": {"method": "Perturbation theory in r²SCAN+rVV10 by our DFT code, on a shifted 2×2×2 mesh, with the ions' part from the harmonic modes at Γ. One soft mode can dominate that part in a cell.", "known_error": "These weren't themselves checked against measurements. In 356 oxide cells both constants were a median 2% above those of a method in VASP, whose static constant erred by about 25% against measured oxides. That one was 1.6 to 1.8 times too high for five of nine films with much La or Zr, and only 0.4 to 0.6 of the four highest measured constants, those of Nb₂O₅, SrTa₂O₆, LaLuO₃ and a bismuth borate.", "electronic_dielectric_constant": 4.08, "static_dielectric_constant": 18.6, "mean_born_charges_e": {"Al": 2.84, "La": 4.14, "N": -2.76, "O": -2.31, "Zr": 4.64}}, "run_times": ["r²SCAN+rVV10 relaxation, perturbation theory with a field and Allen–Feldman sums in our DFT code (97 atoms): 442 s on 16 vCPUs (AMD EPYC)."]}